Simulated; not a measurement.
{"formula": "Rb3Ag2MgF9", "space_group": "P-3m1", "property": "refractive index and optical absorption", "method": {"name": "r²SCAN by independent particles, moved to HSE06's gap, without excitons, local fields, phonons or spin–orbit coupling", "program": "dft", "known_error": "We have no test on magnets, and in our tests on 54 other crystals with direct gaps over 1.2 eV, it missed the refractive index measured below the gap by 3% on average."}, "notes": ["In a magnet one shift for all transitions is crude, and those within an ion's own shell, which colour many such crystals, are missing. Its magnetic order, with its orbitals, has less symmetry than the given structure, and so adds to any difference between polarisations. Domains, or warmth, would average that part out.", "The onsets share the error of HSE06's gap. We have no test on such magnets, and in our tests on 44 magnetic insulators of 3d metals HSE06 missed the measured gap by 0.7 eV on average.", "The remaining notes are on the crystal's structure and ground state.", "r²SCAN can choose the wrong magnetic order, or give one to a crystal that really has none."], "caution": "Some of these results are doubtful; see the notes after them.", "values": {"refractive_index_at_long_wavelengths": 3.32, "electronic_permittivity": 11.0, "refractive_index_at_589_nm": 0.2, "refractive_index_at_589_nm_by_polarisation": {"across c": 0.15, "along c": 0.28}, "birefringence_at_long_wavelengths": 1.268, "birefringence_at_589_nm": 0.269, "abbe_number": null, "onset_of_direct_absorption_at_1_per_μm_eV": 0.41, "onset_above_band_gap_eV": 0.01, "onset_of_direct_absorption_at_10_per_μm_eV": 0.71, "direct_absorption_at_589_nm_per_μm": 25, "efficiency_of_an_ideal_solar_cell_0.5_μm_thick_by_direct_absorption_percent": 9.4}, "structure": {"cell": {"a": 6.015, "c": 7.376}, "sites": [["Rb", "1a", 0, 0, 0], ["Rb", "2d", "1/3", "2/3", 0.336], ["Ag", "2d", "1/3", "2/3", 0.8236], ["Mg", "1b", 0, 0, 0.5], ["F", "3e", 0.5, 0, 0], ["F", "6i", 0.1563, 0.8437, 0.656]], "relaxed_in": "r²SCAN", "starting_structure": "a calculated one from the Alexandria database"}, "ground_state": {"method": "r²SCAN", "program": "dft", "energy_above_hull_meV_per_atom": 17, "magnetic_order": "antiferromagnetic"}, "notes_on_the_results": {"notes": ["Every transition is moved up by 0.14 eV, which makes the least direct gap 0.40 eV, as in HSE06. That is also its band gap.", "The transition across r²SCAN's least direct gap is weak: its Kane energy 2|p|²/m is 0.16 eV, as a mean over polarisations (0.18 across c and 0.12 along c). No transition at that point up to 3.0 eV higher has a mean Kane energy of 1 eV.", "Some polarisation reaches 1 per μm at 0.40 eV, and at 0.58 eV all of them do, a spread of 0.18 eV. By axis, it is first reached at 0.41 eV across c and 0.42 eV along c.", "Up to 7 eV, the mean ε₂, smoothed by 0.1 eV, has peaks of 16 at 0.8 eV, 8.5 at 1.4 eV, 0.19 at 3.3 eV and 0.49 at 4.5 eV.", "Light of 589 nm lies above the direct gap, so the index there is the real part of a complex one, which we haven't tested and which can change fast with the wavelength. The mean index rises by 0.1442 from 656 to 486 nm, for an Abbe number of -5.6, which doesn't count, since the crystal absorbs at or near those wavelengths.", "Sunlight (AM1.5G) offers 66.9 mA/cm² above the band gap of 0.40 eV, of which a film 500 nm thick on a mirror, with no reflection at its front, absorbs 64.7. With only the radiative loss of a perfect absorber with that gap, a film's efficiency would be 9.4%.", "The order of its spins splits polarisations that the given structure makes alike, so the spread of the onsets is unsure, and the birefringence may owe something to that order.", "Where absorption is strong near so narrow a direct gap, a small error in that gap changes the index greatly, even at long wavelengths. So the index, the permittivity and any birefringence may be far off.", "The remaining notes are on the crystal's structure and ground state.", "In its magnetic order, a distortion strains the crystal by up to 1.0% and shifts atoms by up to 0.03 Å, which is averaged out in the structure that is given.", "Without a U, the gap in r²SCAN of a compound with moments on an open d shell can be several times too narrow."]}, "run_times": {"this_property": ["HSE06 single point with band energies, 3 runs (30 atoms, 18 k-points, spin-polarised): from 1.9 min (bands at 5 k-points) to 4.4 min (bands at 7 k-points) on 16 vCPUs (Intel Xeon), summing to 8.7 min.", "PBEsol+U single point, 2 runs (30 atoms, 8 k-points, spin-polarised): 7 to 23 s each on 4 vCPUs.", "PBEsol+U search for the lowest filling of the orbitals (30 atoms, 8 k-points, spin-polarised, light settings): 71 s on 4 vCPUs (Intel Xeon).", "r²SCAN single point with independent-particle optics (30 atoms, 224 k-points, 234 bands, k·p interpolation between the k-points, spin-polarised): 5.3 min on 16 vCPUs (Intel Xeon).", "r²SCAN single point with independent-particle optics (30 atoms, 224 k-points, 1 k-point for the optics, 35 empty bands, spin-polarised): 3.6 min on 16 vCPUs (Intel Xeon).", "Together these used 4.8 vCPU-hours."]}}